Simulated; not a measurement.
{"formula": "La2PaPuN6", "space_group": "P2_1/c", "property": "relaxed structure and formation energy", "method": {"name": "r²SCAN", "program": "dft", "known_error": "On compounds of Pa to Cm in our tests, with or without rVV10, it missed over 50 measured formation enthalpies by 0.07 to 0.08 eV per atom and 147 volumes by 2.2% on average."}, "notes": ["A learned potential took the relaxation's first steps, and DFT finished it. No distortion of lower symmetry was looked for, except any that an order of spins or orbitals brings, so the crystal may be unstable against one.", "The values with spin–orbit coupling rest on a further run, with no atom moved and the spins started along c. All the others leave it out. With Pa to Cm we haven't tested the coupling's effect on the formation energy against measurement, and it can differ much between functionals and between programs.", "The hull is built from a list of measured and predicted phases of these elements, in the same method. Most of those were relaxed by a learned potential and then loosely by DFT, which in a few left the potential's cell as it was.", "In our tests the cohesive energies of Th to Cm missed by up to 1 eV per atom.", "The density takes Pu's mass number as 244.", "A label such as N1 counts that element's sites, in the structure's order.", "Our list of phases has no other structure of this formula, so none was compared.", "Few compounds of Pa have been made, so a missing competing phase is likelier than usual.", "A partly filled 5f shell has several states in r²SCAN, and a calculation can end in one that is up to 0.1 eV per atom above the lowest, with another gap and another ranking of the magnetic orders.", "The moments on plutonium are the spins alone, without the orbital moment, which opposes the spin and is usually as large or larger. The real moments on plutonium, and their order, may be quite different, or they may vanish.", "Protactinium and plutonium have no stable isotopes, so this crystal is radioactive.", "Its band edges weren't searched for again with spin–orbit coupling, so its gap with that may be too wide. Its two gaps alone don't show whether spin–orbit coupling has inverted the bands.", "With spin–orbit coupling a gap in r²SCAN is usually too narrow, unless the bands are inverted, so it needn't be nearer the real one than the gap without.", "r²SCAN can choose the wrong magnetic order, or give one to a crystal that really has none."], "values": {"formation_energy_eV_per_atom": -1.479, "energy_above_hull_meV_per_atom": 41, "cohesive_energy_eV_per_atom": 6.1, "band_gap_eV": 1.01, "gap_is_direct": false, "least_direct_gap_eV": 1.03, "density_g_per_cm3": 9.16, "volume_Å3_per_atom": 15.17, "magnetic_order": "antiferromagnetic", "kind_of_order_is_decided_in_this_method": true, "net_moment_μB_per_formula_unit": 0.0, "formation_energy_with_spin_orbit_eV_per_atom": -1.546, "band_gap_with_spin_orbit_eV": 0.61, "dimensions_of_bonding": 3, "is_polar": false, "nearest_neighbours_Å": {"Pu–N": 2.04, "Pa–N": 2.21, "La–N": 2.5}, "neighbours": {"La": "8 N at 2.50 to 3.05 Å, 4 Pu at 3.50 to 3.85 Å and 4 Pa at 3.51 to 3.86 Å [2 more N at 3.43 to 3.51 Å]", "Pa": "6 N (2 at 2.21, 2 at 2.27 and 2 at 2.32 Å) and 8 La at 3.51 to 3.86 Å [PaN₆ octahedron]", "Pu": "6 N (2 at 2.04, 2 at 2.13 and 2 at 2.16 Å) and 6 La (2 at 3.50, 2 at 3.62 and 2 at 3.71 Å) [PuN₆ octahedron]", "N1": "1 Pu at 2.13 Å, 1 Pa at 2.27 Å and 2 La at 2.50 and 2.70 Å", "N2": "1 Pu at 2.04 Å, 1 Pa at 2.32 Å and 3 La (1 at 2.57, 1 at 2.83 and 1 at 3.05 Å)", "N3": "1 Pu at 2.16 Å, 1 Pa at 2.21 Å and 3 La (1 at 2.55, 1 at 2.82 and 1 at 3.04 Å)"}, "lowest_mixture_of_other_formulas": [{"formula": "La2PuN4", "space_group": "Pbam", "share_of_atoms": 0.613, "formation_energy_eV_per_atom": -1.423, "structure_is_from": "Alexandria"}, {"formula": "Pa6PuN12", "space_group": "R-3", "share_of_atoms": 0.237, "formation_energy_eV_per_atom": -1.838, "structure_is_from": "Alexandria"}, {"formula": "La3Pa3N8", "space_group": "Pm", "share_of_atoms": 0.117, "formation_energy_eV_per_atom": -1.807, "structure_is_from": "our own calculations"}, {"formula": "N2", "space_group": "Pa-3", "share_of_atoms": 0.033, "formation_energy_eV_per_atom": -0.016, "structure_is_from": "the Materials Project"}], "energy_above_that_mixture_meV_per_atom": 41}, "structure": {"cell": {"a": 5.958, "b": 6.012, "c": 10.33, "beta": 124.89}, "sites": [["La", "4e", 0.2585, 0.0359, 0.7505], ["Pa", "2a", 0, 0, 0], ["Pu", "2d", 0.5, 0, 0.5], ["N", "4e", 0.1651, 0.0261, 0.2589], ["N", "4e", 0.276, 0.696, 0.0471], ["N", "4e", 0.3444, 0.2136, 0.0518]], "relaxed_in": "r²SCAN", "before_relaxation": {"source": "a calculated one from the Alexandria database", "space_group": "P2_1/c", "cell": {"a": 5.973, "b": 6.037, "c": 10.359, "beta": 124.95}, "sites": [["La", "4e", 0.259, 0.0372, 0.7501], ["Pa", "2a", 0, 0, 0], ["Pu", "2d", 0.5, 0, 0.5], ["N", "4e", 0.1641, 0.0295, 0.2601], ["N", "4e", 0.2742, 0.6962, 0.0482], ["N", "4e", 0.3474, 0.2128, 0.0539]]}}, "notes_on_the_results": {"notes": ["Through its 8 N, La shares faces with 1 Pa and 1 Pu, edges with 4 La, 2 Pa and 2 Pu, and corners with 6 La, 1 Pa and 1 Pu. Through its 6 N, Pa shares faces with 2 La, edges with 4 La, and corners with 2 La and 6 Pu. Through its 6 N, Pu shares faces with 2 La, edges with 4 La, and corners with 2 La and 6 Pa.", "The formation energy is relative to double hcp La, tetragonal Pa, distorted δ-Pu (not its usual form, antiferromagnetic in r²SCAN, unlike the real metal) and N₂ molecules.", "Its gap is called direct or indirect in the zone of the magnetic cell, which is twice as large as the crystal's primitive cell and folds its bands. r²SCAN puts the filled 5f levels of plutonium too high and the empty ones too low, so the real gap may be much wider than r²SCAN's."]}, "run_times": {"relaxation_and_ground_state": ["The learned potential PET-OMat, first guess at the structure, which DFT may not use (20 atoms): 8 s on 4 vCPUs (Intel Xeon).", "r²SCAN single point, 2 runs (20 atoms): 47 s (75 k-points, light settings) and 2.1 min (36 k-points, spin-polarised) on 4 vCPUs (Intel Xeon).", "r²SCAN single point, 22 runs (spin-polarised): from 41 s (20 atoms, 64 k-points, light settings) to 7.9 min (40 atoms, 36 k-points, light settings) on 16 vCPUs (Intel Xeon), summing to 51 min.", "r²SCAN relaxation (20 atoms, 72 k-points, spin-polarised, 8 steps): 3.7 min on 16 vCPUs (Intel Xeon).", "r²SCAN single point with band energies, 4 runs (40 atoms, spin-polarised): from 82 s (12 k-points, bands at 13 k-points) to 4.2 min (72 k-points, bands at 55 k-points) on 16 vCPUs (Intel Xeon), summing to 12 min.", "r²SCAN+SOC single point with band energies (40 atoms, 12 k-points, bands at 13 k-points): 18 min on 16 vCPUs (Intel Xeon).", "Together these used 23 vCPU-hours."]}}